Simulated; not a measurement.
{"formula": "LiBeN", "space_group": "P2_1/c", "property": "Bader charges", "method": {"name": "r²SCAN, with Bader's analysis of the density", "program": "our DFT code", "known_error": "In our tests on over 100 crystals, our DFT code's and VASP's mean charges of an element differed by 0.01 e in the median, and by about 0.3 e at most, in perchlorates, where our DFT code's match a calculation with all the electrons."}, "notes": ["A Bader charge is not an oxidation state: in a salt it's usually smaller, and in an alloy it also counts how the atoms share the space.", "Our own script averages the atoms' charges, and gives any maximum of the density on a bond between two like atoms of a non-metal or metalloid to those atoms.", "The remaining notes are on the crystal's structure and ground state.", "The gap in r²SCAN is typically 20 to 30% too narrow, by our tests."], "caution": "The crystal's structure or ground state is in some doubt; see the notes after the results.", "values": {"mean_charges_e": {"Li": 0.87, "Be": 1.7, "N": -2.57}, "mean_basin_volumes_Å3": {"Li": 3.0, "Be": 1.7, "N": 20.5}}, "structure": {"cell": {"a": 4.518, "b": 4.722, "c": 5.777, "beta": 125.09}, "sites": [["Li", "4e", 0.1763, 0.042, 0.4119], ["Be", "4e", 0.4189, 0.6073, 0.6071], ["N", "4e", 0.3482, 0.6958, 0.3001]], "relaxed_in": "r²SCAN", "starting_structure": "a measured one from the Crystallography Open Database"}, "ground_state": {"method": "r²SCAN", "program": "our DFT code", "energy_above_hull_meV_per_atom": 0, "magnetic_order": "none"}, "notes_on_the_results": {"notes": ["The remaining notes are on the crystal's structure and ground state.", "Only estimates put some other structures of this formula higher, so one may still be lower. They rest partly on a stored DFT result in our DFT code's r²SCAN+rVV10, shifted by a fit to the scale of our DFT code's r²SCAN, and partly on structures that a learned potential relaxed, and DFT didn't."]}, "run_times": {"this_property": ["Our DFT code, r²SCAN single point with Bader charges (12 atoms, 384 k-points): 8 s on 4 vCPUs (AMD EPYC)."]}}